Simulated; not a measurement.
{"formula": "Ca2Ru3B5", "space_group": "C2", "property": "orbital make-up of the electronic states", "method": {"name": "r²SCAN, with Löwdin's projections of the states", "program": "our DFT code", "known_error": "In our tests on 61 crystals, our DFT code and VASP agreed within 0.05 eV on a centre and 1 point on a share nine times in ten, but another choice of orbitals often changes a share by 10 to 60% of itself, and typically moves a centre by 0.1 eV, or by 0.3 for an early metal's d and 0.7 for a metal's p."}, "notes": ["Our DFT code projects the states on free atoms' orbitals, made orthogonal by Löwdin's method, and our own script averages over energy, so counts and shares are approximate.", "A shell's centre is the mean energy of the middle 80% of its filled states, over all its element's atoms, and its marks are the means around their 10% and 90% points. Its count includes its share of the bonds, so a formally empty shell has one too.", "Energies are from the Fermi level, and states are counted down to −12 eV, or −17 for B 2p. A shell may have gaps between its marks, so its centre is a mean and needn't be a level. Weight in a distant band can pull a mark far out, and the centre too.", "Densities of states are of both spins, and are converged to about 5%, except beside narrow peaks and in dips. Those at the Fermi level are averaged over about 0.1 eV, so beside a steep edge they take in its tail.", "The rest of the states lies in shells that aren't named, such as most elements' outer s, or in no orbital, as between the atoms. Most metals' empty p shells aren't projected on, so their neighbours' counts and shares take in part of that weight.", "The empty d shell of Ca is projected on for the shares, and not for the counts.", "The d shell of Ca is wide enough to take in part of the neighbours' states, so its weight at the Fermi level can be too high."], "structure": {"cell": {"a": 10.329, "b": 4.053, "c": 7.947, "beta": 124.08}, "sites": [["Ca", "4c", 0.1616, 0, 0.7617], ["Ru", "2a", 0, 0.2246, 0], ["Ru", "4c", 0.1337, 0.4898, 0.4034], ["B", "2b", 0, 0.4979, 0.5], ["B", "4c", 0.0319, 0.7286, 0.1211], ["B", "4c", 0.1459, 0.0084, 0.312]], "relaxed_in": "r²SCAN", "starting_structure": "a calculated one, made by putting other elements into a structure from the Materials Project or the Crystallography Open Database and relaxing it with the learned potential PET-OMat"}, "values": {"filled_shells": {"Ru 4d": {"electrons_per_atom": 7.3, "centre_eV": -3.29, "lower_mark_eV": -6.2, "upper_mark_eV": -1.1}, "B 2p": {"electrons_per_atom": 2.5, "centre_eV": -4.12, "lower_mark_eV": -7.8, "upper_mark_eV": -1.4}}, "states_at_the_fermi_level_per_eV_per_atom": 0.24, "mean_states_per_eV_per_atom_in_ranges_from_the_fermi_level": {"−1.5 to 0 eV": 0.38, "−0.3 to 0 eV": 0.21, "0 to 0.3 eV": 0.26, "0 to 1.5 eV": 0.28}, "shares_at_the_fermi_level_percent": {"Ru 4d": 44, "B 2p": 27, "Ca 3d": 17, "the rest": 11}, "states_at_the_fermi_level_per_eV_per_atom_of_its_element": {"Ca 3d": 0.2, "Ru 4d": 0.35, "B 2p": 0.13}}, "ground_state": {"method": "r²SCAN", "program": "our DFT code", "energy_above_hull_meV_per_atom": 0, "magnetic_order": "none"}, "notes_on_the_results": {"notes": ["Within 1.5 eV of the Fermi level the density of states, per eV and atom and averaged over about 0.1 eV, is highest (0.59) at the lower end of that range. Within 1.5 eV of the Fermi level it is lowest (0.14) at +0.45 eV."]}, "run_times": {"this_property": ["Our DFT code, r²SCAN single point with density of states, 2 runs (10 atoms, 10×10×10 k-mesh, 18×18×18 k-mesh for the density of states): 2.1 to 2.4 min each on 16 vCPUs (AMD EPYC).", "Of these, the runs added for the analysis of the shells (methods run: r²SCAN) used 34 vCPU-minutes.", "Of these, the runs added for the analysis of the Fermi level (methods run: r²SCAN) used 39 vCPU-minutes.", "A calculation may also rest on runs that weren't added for it."]}}